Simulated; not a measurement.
{"formula": "Y2Te3", "space_group": "R-3m", "property": "point defect", "of": {"defect": "O on Te's site", "site": ["Te", "6c", 0, 0, 0.2196]}, "method": {"name": "DD-RSH-CAM supercell at one k-point, with the atoms held where r²SCAN+rVV10 left them after a search in PBEsol, and corrected for its size", "program": "VASP 6.6.1, with our DFT code for the band gap and the permittivities, and pydefect 0.10.1 for the correction"}, "notes": ["Charges from +2 to −2 were calculated, in a supercell of 50 atoms whose images lie 11.5 Å apart. There, at one mean-value k-point, away from Γ, VASP relaxed 16 defect structures with PBEsol, and then, with r²SCAN+rVV10, the best at each charge that the defect held. A relaxation stops, often at its first step in the second functional, once it is predicted to gain under 4 meV more in the first or 8 meV in the second, and that gain is counted. One that runs out of steps may have up to 50 meV left. The size correction (after Kumagai and Oba) uses a static permittivity of 7.7 to 17.2 by axis. Of two sites it is on the one that is lowest at a charge of 0, by 1.88 eV in PBEsol. Its other charges were started only there, and on another site its levels may differ.", "An electron that might trap itself beside it wasn't sought. Only the nearest neighbours are listed, so longer bonds may be left out.", "The remaining notes are on the crystal's structure and ground state.", "The gap in r²SCAN+rVV10 is typically 20 to 30% too narrow, by our tests.", "With spin–orbit coupling a gap in r²SCAN+rVV10 is usually too narrow, so it needn't be nearer the real one than the gap without."], "caution": "The crystal's structure or ground state is in some doubt; see the notes after the results.", "values": {"host_band_gap_eV": 1.67, "stable_charges": [0], "transition_levels": []}, "structure": {"cell": {"a": 4.365, "c": 31.413}, "sites": [["Y", "6c", 0, 0, 0.3969], ["Te", "3a", 0, 0, 0], ["Te", "6c", 0, 0, 0.2196]], "relaxed_in": "r²SCAN+rVV10", "starting_structure": "a calculated one from the Alexandria database"}, "ground_state": {"method": "r²SCAN+rVV10", "program": "our DFT code", "energy_above_hull_meV_per_atom": 74, "magnetic_order": "none"}, "notes_on_the_results": {"notes": ["VASP then ran DD-RSH-CAM on one of the defect's structures and on the perfect cell, with the atoms held. Those are the states that were stable in r²SCAN or might become so, and the hybrid hasn't tested any other charge. The valence-band top is the perfect cell's highest level, moved by r²SCAN's step from its k-point to the true top, and the gap of 1.7 eV is DD-RSH-CAM's by our DFT code. These values leave out spin–orbit coupling, which narrows the ground state's gap by 0.21 eV. DD-RSH-CAM's share of exact exchange falls from 100% at short range to 12% at long range, which is the inverse of the crystal's electronic permittivity, and is half way between at 0.4 Å.", "The defect is neutral at every Fermi level, with no level found in the gap. No positive state was found to be stable in the gap. No negative state was found to be stable in the gap.", "Counting from the valence-band top, the study from r²SCAN+rVV10's energies, in HSE06's gap of 1.5 eV, has no level in the gap.", "At a charge of 0, it has 3 Y at 2.20 Å, where Te had 3 Y at 2.97 Å, and lies 1.1 Å off the site.", "The remaining notes are on the crystal's structure and ground state.", "The crystal lies 74 meV per atom above another structure of this formula, one from the Materials Project in space group Fddd."], "on_the_method": {"known_error": "This sort of defect wasn't checked systematically, but donors' levels deeper than 0.1 eV were 0.4 eV from measured ones on average, and anion vacancies' 0.2 eV."}}, "run_times": {"this_property": ["Our DFT code, r²SCAN DFPT permittivity and Born charges with their ground state (5 atoms, 100 k-points, 500-point k-mesh for the density and further k-points of its own for the field's response): 80 s on 4 vCPUs (Intel Xeon).", "Our DFT code, RPA@r²SCAN dielectric matrix at one q-point with its ground state (5 atoms, 4 k-points, 721 empty bands, 150 eV screening cutoff): 6 s on 16 vCPUs (Intel Xeon).", "Our DFT code, DD-RSH-CAM single point (5 atoms, 100 k-points): 82 s on 16 vCPUs (Intel Xeon).", "Our DFT code, DD-RSH-CAM's screened stand-in single point with band energies (5 atoms, 100 k-points, bands at 4 k-points): 65 s on 16 vCPUs (Intel Xeon).", "Our DFT code, r²SCAN single point, 2 runs (5 atoms): 5 s (64 k-points) and 9 s (338 k-points) on 4 vCPUs (Intel Xeon).", "Our DFT code, r²SCAN single point with band energies, 4 runs (5 atoms): from 7 s (64 k-points, bands at 19 k-points) to 9 s (64 k-points, bands at 49 k-points) on 4 vCPUs (Intel Xeon), summing to 31 s.", "Our DFT code, HSE06 single point with band energies (5 atoms, 100 k-points, bands at 4 k-points): 80 s on 16 vCPUs (Intel Xeon).", "Our DFT code, r²SCAN DFPT Γ-point phonons, permittivity and Born charges with their ground state (5 atoms, 100 k-points, 500-point k-mesh for the density and further k-points of its own for the field's response): 71 s on 16 vCPUs (Intel Xeon).", "pydefect, finite-size charge corrections, 12 runs: 1 to 3 s each on 4 vCPUs (AMD EPYC), summing to 23 s.", "Its runs, timed or not, include those on the perfect crystal, and the semilocal search for the defect's structures."]}}